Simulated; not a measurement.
{"formula": "BaYF5", "space_group": "C2/c", "property": "refractive index and optical absorption", "method": {"name": "r²SCAN by independent particles, moved to HSE06's gap, without excitons, local fields, phonons or spin–orbit coupling", "program": "dft", "known_error": "In our tests on 54 crystals with direct gaps over 1.2 eV, it missed the refractive index measured below the gap by 3% on average, while Abbe numbers were about a quarter too high, and absorption near the edge was often only half the measured."}, "notes": ["The onsets rest on HSE06's gap, which is too narrow in such halides, and leave out excitons, which lower a real edge and so take back part of that error. In our tests on five, that gap lay from 1.5 eV under the measured edge of absorption to 0.3 above it.", "The remaining notes are on the crystal's structure and ground state.", "The gap of a halide in r²SCAN is typically 25 to 35% too narrow, by our tests."], "caution": "The crystal's structure or ground state is in some doubt; see the notes after the results.", "values": {"refractive_index_at_long_wavelengths": 1.54, "electronic_permittivity": 2.37, "refractive_index_at_589_nm": 1.55, "refractive_index_at_589_nm_by_polarisation": {"at 38° from a": 1.54, "at 41° from c": 1.55, "along b": 1.55}, "birefringence_at_long_wavelengths": 0.017, "birefringence_at_589_nm": 0.017, "abbe_number": 98, "onset_of_direct_absorption_at_1_per_μm_eV": 9.65, "onset_above_band_gap_eV": 0.06, "onset_of_direct_absorption_at_10_per_μm_eV": 10.26, "direct_absorption_at_589_nm_per_μm": 0, "efficiency_of_an_ideal_solar_cell_0.5_μm_thick_by_direct_absorption_percent": 0.0}, "structure": {"cell": {"a": 4.424, "b": 16.165, "c": 5.865, "beta": 92.67}, "sites": [["Ba", "4e", 0, 0.1726, 0.25], ["Y", "4e", 0, 0.4262, 0.25], ["F", "4e", 0, 0.882, 0.25], ["F", "8f", 0.0112, 0.3162, 0.011], ["F", "8f", 0.227, 0.4655, 0.5934]], "relaxed_in": "r²SCAN", "starting_structure": "a calculated one from the Materials Project"}, "ground_state": {"method": "r²SCAN", "program": "dft", "energy_above_hull_meV_per_atom": 8, "magnetic_order": "none"}, "notes_on_the_results": {"notes": ["Every transition is moved up by 1.43 eV, which makes the least direct gap 9.58 eV, as in HSE06. That is also its band gap.", "The transition across r²SCAN's least direct gap, at Γ, is weak: its Kane energy 2|p|²/m is 0.96 eV, as a mean over polarisations. The first transition at that point whose mean Kane energy is 1 eV or more lies 0.22 eV higher.", "Some polarisation reaches 1 per μm at 9.59 eV, and at 9.92 eV all of them do, a spread of 0.33 eV. The first polarisation lies at 23° from a and the last at 32° from c, 78° apart.", "Up to 17 eV, the mean ε₂, smoothed by 0.1 eV, has a peak of 4.6 at 12.6 eV.", "The remaining notes are on the crystal's structure and ground state.", "Learned potentials relaxed some other structures of this formula and put them higher, and DFT didn't calculate them, so one may still be lower."]}, "run_times": {"this_property": ["HSE06 single point with band energies (14 atoms, 36 k-points, bands at 6 k-points): 24 s on 16 vCPUs (AMD EPYC).", "r²SCAN single point with independent-particle optics, 2 runs (14 atoms, 80 k-points): 20 s (1 k-point for the optics, 56 empty bands) and 12 min (74 empty bands, k·p interpolation between the k-points) on 4 vCPUs (AMD EPYC).", "Together these used 55 vCPU-minutes."]}}